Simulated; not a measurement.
{"formula": "TiO2", "space_group": "I4/mmm", "property": "effective masses", "method": {"name": "r²SCAN without spin–orbit coupling or phonons, as the bare bands' conductivity masses, averaged over each edge's carriers at 300 K", "program": "The DFT code and BoltzTraP2 26.3.1", "known_error": "In our tests against HSE06 with spin–orbit coupling, r²SCAN's mean masses were 8% off for the electrons of 12 semiconductors and 13% off for the holes of nine, which were mostly too light."}, "notes": ["A carrier's mass is the harmonic mean over directions.", "The distance to the next band is the least at one k-point, among the states within 0.1 eV of the edge.", "Coordinates of k are in the reciprocal axes of the conventional cell.", "The remaining notes are on the crystal's structure and ground state.", "The gap in r²SCAN is typically 20 to 30% too narrow, by our tests."], "structure": {"cell": {"a": 8.698, "c": 3.762}, "sites": [["Ti", "8i", 0.2911, 0, 0], ["O", "8h", 0.1601, 0.1601, 0], ["O", "8j", 0.1512, 0.5, 0]], "relaxed_in": "r²SCAN", "starting_structure": "a calculated one from the Alexandria database"}, "values": {"electron_mass_mₑ": 0.7, "electron_masses_by_direction_mₑ": {"in the ab plane": 1.0, "along c": 0.42}, "electron_density_of_states_mass_mₑ": 0.75, "effective_density_of_conduction_states_at_300_K_per_cm3": 1.6e+19, "conduction_bottom_at": "Γ", "distance_to_the_next_conduction_band_eV": 1.19, "hole_mass_mₑ": 1.3, "hole_masses_by_direction_mₑ": {"in the ab plane": 0.98, "along c": 4.3}, "hole_density_of_states_mass_mₑ": 1.6, "effective_density_of_valence_states_at_300_K_per_cm3": 4.9e+19, "valence_top_at": "zone-boundary point k = (1, 0, 0)", "distance_to_the_next_valence_band_eV": 0.47}, "measured": ["Measured on TiO2 (anatase, I41/amd): electron mass 1 m_e (single crystal).", "Measured on TiO2 (anatase, I41/amd): electron mass 1 m_e (smallest effective mass, slightly oxygen-deficient).", "Measured on TiO2 (anatase, I41/amd): electron mass 1 m_e (approximate).", "Measured on TiO2 (anatase, I41/amd): hole mass 0.8 m_e.", "Measured on TiO2 (anatase, I41/amd): hole mass 0.8 m_e (298 K)."], "ground_state": {"method": "r²SCAN", "program": "dft", "energy_above_hull_meV_per_atom": 44, "magnetic_order": "none"}, "notes_on_the_results": {"notes": ["The remaining notes are on the crystal's structure and ground state.", "The crystal's relaxation began in space group I4/m with 12 atoms in the primitive cell, and ended within 0.03 Å of the higher symmetry of space group I4/mmm.", "The crystal lies 44 meV per atom above another structure of this formula, a measured one (COD 7206075) in space group I4_1/amd.", "Another structure of this formula, a measured one (COD 9001681) in space group P4_2/mnm, lies 30 meV per atom below the crystal."]}, "run_times": {"this_property": ["r²SCAN single point with band energies, 2 runs (12 atoms, 81 k-points): 9 s (bands at 48 k-points) and 11 s (bands at 56 k-points) on 4 vCPUs (Intel Xeon).", "r²SCAN single point with band energies, 4 runs (12 atoms, 81 k-points): from 7 s to 11 s (both of those: bands at 320 k-points) on 16 vCPUs (Intel Xeon), summing to 36 s.", "BoltzTraP2, band interpolation and Boltzmann transport (12 atoms, 4 bands, 545 irreducible k-points): 22 s on 4 vCPUs (Intel Xeon).", "Together these used 12 vCPU-minutes."]}}